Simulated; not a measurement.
{"formula": "In3SbS6", "space_group": "P2_1/m", "property": "band gap under pressure", "method": {"name": "r²SCAN+rVV10, from cells of slightly less and more volume with the shape and atoms relaxed, at 0 K", "program": "dft", "known_error": "In our tests of r²SCAN on nine mostly stiff crystals without moments, the gap's dE/d ln V was on average 1.0 eV from the measured one and its dE/dP 7 meV per GPa, though a soft crystal's error per GPa can be many times that."}, "notes": ["The slopes leave out spin–orbit coupling, which can change them.", "The remaining notes are on the crystal's structure and ground state.", "The gap in r²SCAN+rVV10 is typically 20 to 30% too narrow, by our tests."], "caution": "Some of these results are doubtful; see the notes after them.", "values": {"gap_slope_with_pressure_meV_per_GPa": null, "gap_slope_with_log_volume_eV": null, "least_direct_gap_slope_with_log_volume_eV": 0.03, "hydrostatic_bulk_modulus_GPa": 31.0}, "structure": {"cell": {"a": 10.661, "b": 3.86, "c": 12.474, "beta": 116.49}, "sites": [["In", "2e", 0.0292, 0.25, 0.1329], ["In", "2e", 0.2212, 0.25, 0.7125], ["In", "2e", 0.6216, 0.25, 0.4696], ["Sb", "2e", 0.4109, 0.25, 0.0915], ["S", "2e", 0.0138, 0.25, 0.7531], ["S", "2e", 0.3505, 0.25, 0.3913], ["S", "2e", 0.475, 0.25, 0.7447], ["S", "2e", 0.6463, 0.25, 0.0896], ["S", "2e", 0.8345, 0.25, 0.4341], ["S", "2e", 0.8371, 0.25, 0.9185]], "relaxed_in": "r²SCAN+rVV10", "starting_structure": "a calculated one from the Alexandria database"}, "ground_state": {"method": "r²SCAN+rVV10", "program": "dft", "energy_above_hull_meV_per_atom": 32, "band_gap_eV": 1.85, "band_gap_with_spin_orbit_eV": 1.82, "magnetic_order": "none"}, "notes_on_the_results": {"notes": ["With 2% less and more volume (steps of 0.02 in ln V), and the shape and atoms relaxed, the pressure changes by +0.69 and −0.55 GPa, which is a bulk modulus of 31.0 GPa. Each 1% of volume changes a by 0.25%, b by 0.14% and c by 0.31%, and the angles too.", "The r²SCAN+rVV10 gap changes by −25 meV when squeezed and by +9 meV when stretched. Those make no single slope, as the bottom of the conduction bands moves to another k-point when squeezed. The squeezed side alone gives a dE/d ln V of 1.26 eV and the stretched side 0.46, and neither counts as a result.", "The least direct gap changes by 0 meV when squeezed and by +1 meV when stretched, so its dE/d ln V is 0.03 eV and its dE/dP is −1.0 meV per GPa.", "Its elastic constants didn't settle whether the structure is mechanically stable, and these results are for it with its symmetry kept.", "A slope of under 1 eV in the volume is within the method's error, so even its sign is unsure."]}, "run_times": {"this_property": ["r²SCAN+rVV10 relaxation in a fixed cell, 7 runs (20 atoms, 84 k-points): from 18 s (6 steps) to 48 s (8 steps) on 16 vCPUs (AMD EPYC), summing to 3.8 min.", "r²SCAN+rVV10 single point with band energies, 3 runs (20 atoms, 18 k-points, bands at 35 k-points): 7 to 9 s each on 16 vCPUs (AMD EPYC), summing to 25 s.", "Together these used 67 vCPU-minutes."]}}